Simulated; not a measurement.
{"formula": "CsVI3", "space_group": "P6_3/mmc", "property": "Bader charges", "method": {"name": "r²SCAN+U+rVV10 (U = 1 eV on V), with Bader's analysis of the density", "program": "our DFT code", "known_error": "In our tests on over 100 crystals, our DFT code's and VASP's mean charges of an element differed by 0.01 e in the median, and by about 0.3 e at most, in perchlorates, where our DFT code's match a calculation with all the electrons."}, "notes": ["A Bader charge is not an oxidation state: in a salt it's usually smaller, and in an alloy it also counts how the atoms share the space.", "Our own script averages the atoms' charges, and gives any maximum of the density on a bond between two like atoms of a non-metal or metalloid to those atoms.", "The values leave out spin–orbit coupling.", "The remaining notes are on the crystal's structure and ground state.", "In our tests on five chlorides and bromides, the gap in r²SCAN with a U was up to 1.5 eV too narrow.", "r²SCAN+U+rVV10 can choose the wrong magnetic order, or give one to a crystal that really has none."], "structure": {"cell": {"a": 8.11, "c": 6.765}, "sites": [["Cs", "2c", "1/3", "2/3", 0.25], ["V", "2a", 0, 0, 0], ["I", "6h", 0.8358, 0.6716, 0.25]], "relaxed_in": "r²SCAN+U+rVV10 (U = 1 eV on V)", "starting_structure": "a measured one from the Crystallography Open Database"}, "values": {"mean_charges_e": {"Cs": 0.84, "V": 1.22, "I": -0.69}, "mean_basin_volumes_Å3": {"Cs": 40.2, "V": 13.0, "I": 46.5}}, "ground_state": {"method": "r²SCAN+U+rVV10", "program": "our DFT code", "energy_above_hull_meV_per_atom": 0, "magnetic_order": "antiferromagnetic"}, "run_times": {"this_property": ["Our DFT code, r²SCAN+U+rVV10 single point with Bader charges (20 atoms, 48 k-points, spin-polarised): 65 s on 16 vCPUs (AMD EPYC)."]}}